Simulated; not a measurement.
{"formula": "K2NpSnBr8", "space_group": "P2/m", "property": "relaxed structure and formation energy", "method": {"name": "r²SCAN+rVV10", "program": "dft", "known_error": "On compounds of Pa to Cm in our tests, with or without rVV10, it missed over 50 measured formation enthalpies by 0.07 to 0.08 eV per atom and 147 volumes by 2.2% on average."}, "notes": ["A learned potential took the relaxation's first steps, and DFT finished it. No distortion of lower symmetry was looked for, except any that an order of spins or orbitals brings, so the crystal may be unstable against one.", "In our tests the cohesive energies of Th to Cm missed by up to 1 eV per atom.", "A label such as Br1 counts that element's sites, in the structure's order.", "A partly filled 5f shell has several states in r²SCAN, and a calculation can end in one that is up to 0.1 eV per atom above the lowest, with another gap and another ranking of the magnetic orders.", "The moments on neptunium are the spins alone, without the orbital moment, which opposes the spin and is usually as large or larger. The real moments on neptunium, and their order, may be quite different, or they may vanish.", "Neptunium has no stable isotope, so this crystal is radioactive.", "r²SCAN+rVV10 can choose the wrong magnetic order, or give one to a crystal that really has none."], "caution": "Some of these results are doubtful; see the notes after them.", "structure": {"cell": {"a": 6.544, "b": 8.915, "c": 7.602, "beta": 90.42}, "sites": [["K", "2i", 0, 0.2534, 0], ["Np", "1g", 0.5, 0, 0.5], ["Sn", "1h", 0.5, 0.5, 0.5], ["Br", "2m", 0.2835, 0, 0.1888], ["Br", "2n", 0.2664, 0.5, 0.1843], ["Br", "4o", 0.2553, 0.2299, 0.6282]], "relaxed_in": "r²SCAN+rVV10", "before_relaxation": {"source": "a calculated one from the Alexandria database", "space_group": "P2/m", "cell": {"a": 7.067, "b": 9.095, "c": 7.571, "beta": 92.96}, "sites": [["K", "2i", 0, 0.2542, 0], ["Np", "1g", 0.5, 0, 0.5], ["Sn", "1h", 0.5, 0.5, 0.5], ["Br", "2m", 0.2842, 0, 0.1853], ["Br", "2n", 0.2656, 0.5, 0.1799], ["Br", "4o", 0.2781, 0.228, 0.6282]]}}, "values": {"formation_energy_eV_per_atom": -1.512, "cohesive_energy_eV_per_atom": 3.35, "band_gap_eV": 0.67, "gap_is_direct": false, "least_direct_gap_eV": 0.75, "density_g_per_cm3": 4.02, "volume_Å3_per_atom": 36.96, "magnetic_order": "ferromagnetic", "kind_of_order_is_decided_in_this_method": false, "net_moment_μB_per_formula_unit": 3.0, "dimensions_of_bonding": 3, "is_polar": false, "nearest_neighbours_Å": {"Np–Br": 2.75, "Sn–Br": 2.84, "K–Br": 3.13}, "neighbours": {"K": "6 Br (2 at 3.13, 2 at 3.25 and 2 at 3.30 Å) [KBr₆ octahedron, angles 82 to 98°]", "Np": "6 Br (2 at 2.75 and 4 at 2.78 Å) [NpBr₆ octahedron, angles 85 to 95°]", "Sn": "6 Br (2 at 2.84 and 4 at 3.06 Å) [SnBr₆ octahedron, angles 76 to 104°]", "Br1": "1 Np at 2.75 Å and 2 K at 3.25 Å", "Br2": "1 Sn at 2.84 Å and 2 K at 3.13 Å", "Br3": "1 Np at 2.78 Å, 1 Sn at 3.06 Å and 1 K at 3.30 Å"}}, "notes_on_the_results": {"notes": ["Another state ties with parallel spins, which are shown by convention.", "The lowest orders that were compared lie within 1 meV per magnetic atom of each other, so in this method the crystal would order only below about 10 K, if at all, unless other pairs of spins couple more strongly.", "Through its 6 Br, Np shares edges with 2 Sn. Through its 6 Br, Sn shares edges with 2 Np. That count leaves out K.", "The formation energy is relative to bcc K, α-Np, grey Sn and solid Br₂.", "No energy above the hull was calculated in this method.", "The magnetic order is undecided, since the lowest states are too close to rank with confidence.", "The band gap is indirect, from the zone-boundary point k = (0.5, 0.5, 0) to the zone-boundary point k = (0, 0, 0.5). Both edges of the gap belong to the majority spin. The least direct gap within one spin lies at the zone-boundary point k = (0.5, 0.5, 0). r²SCAN puts the filled 5f levels of neptunium too high and the empty ones too low, so the real gap may be much wider than r²SCAN's, as it was by 1.5 to 2 eV in our tests of three dioxides. Here k is in the reciprocal axes of the conventional cell.", "The f electrons can settle in several states here, and a plain start needn't reach the lowest. So after a first relaxation and search of the magnetic orders, the DFT code searched for it, on coarse settings and with no symmetry imposed. The r²SCAN+rVV10 structure and order were then found again, starting from that search's orbitals. A lower state may still exist, as in a larger cell. Each search of the orbitals was also tried with a negligible U, of 10⁻⁶ eV, which can change where it ends. The crystal isn't compared with competing phases, since their orbitals weren't searched in that way. The ground state wasn't run with spin–orbit coupling, since such a run can't be started from chosen orbitals here."]}, "run_times": {"relaxation_and_ground_state": ["The learned potential PET-OMat, first guess at the structure, which DFT may not use (12 atoms): 12 s on 4 vCPUs (Intel Xeon).", "r²SCAN+rVV10 single point, 20 runs: from 44 s (12 atoms, 48 k-points, light settings) to 6.0 min (24 atoms, 24 k-points, spin-polarised) on 4 vCPUs (Intel Xeon), summing to 61 min.", "r²SCAN+rVV10 single point, 19 runs (spin-polarised): from 24 s (12 atoms, 48 k-points, light settings) to 86 s (24 atoms, 30 k-points, light settings) on 16 vCPUs (Intel Xeon), summing to 15 min.", "r²SCAN+rVV10 relaxation, 9 runs (spin-polarised): from 80 s (12 atoms, 90 k-points, 2 steps) to 10 min (24 atoms, 24 k-points, 17 steps) on 16 vCPUs (Intel Xeon), summing to 45 min.", "r²SCAN+rVV10 relaxation (12 atoms, 54 k-points, spin-polarised, 12 steps): 13 min on 4 vCPUs (Intel Xeon).", "r²SCAN+rVV10 search for the lowest filling of the orbitals, 6 runs (spin-polarised, light settings): from 40 s (12 atoms, 8 k-points) to 19 min (24 atoms, 4 k-points) on 4 vCPUs (Intel Xeon), summing to 42 min.", "r²SCAN+rVV10 single point with band energies, 2 runs (12 atoms, 96 k-points, spin-polarised): 4.9 min (bands at 48 k-points) and 8.8 min (bands at 101 k-points) on 4 vCPUs (Intel Xeon).", "Together these used 25 vCPU-hours."]}}